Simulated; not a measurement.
{"formula": "Au2Zn", "space_group": "I4/mmm", "property": "orbital make-up of the electronic states", "method": {"name": "r²SCAN, with Löwdin's projections of the states", "program": "our DFT code", "known_error": "In our tests on 61 crystals, our DFT code and VASP agreed within 0.05 eV on a centre and 1 point on a share nine times in ten, but another choice of orbitals often changes a share by 10 to 60% of itself, and typically moves a centre by 0.1 eV, or by 0.3 for an early metal's d and 0.7 for a metal's p."}, "notes": ["Our DFT code projects the states on free atoms' orbitals, made orthogonal by Löwdin's method, and our own script averages over energy, so counts and shares are approximate.", "A shell's centre is the mean energy of the middle 80% of its filled states, over all its element's atoms, and its marks are the means around their 10% and 90% points. Its count includes its share of the bonds, so a formally empty shell has one too.", "In our tests against measurement (in arXiv:1505.05245 and arXiv:2007.11150), r²SCAN put the d states of Zn and Cd 1.6 to 3.2 eV too high.", "Energies are from the Fermi level, and states are counted down to −12 eV, or −17 for Zn 3d. A shell may have gaps between its marks, so its centre is a mean and needn't be a level. Weight in a distant band can pull a mark far out, and the centre too.", "Densities of states are of both spins, and are converged to about 5%, except beside narrow peaks and in dips. Those at the Fermi level are averaged over about 0.1 eV, so beside a steep edge they take in its tail.", "These states are calculated without spin–orbit coupling, which would split Au 5d."], "caution": "Some of these results are doubtful; see the notes after them.", "structure": {"cell": {"a": 3.013, "c": 10.744}, "sites": [["Au", "4e", 0, 0, 0.3458], ["Zn", "2a", 0, 0, 0]], "relaxed_in": "r²SCAN", "starting_structure": "a calculated one, made by putting other elements into a structure from the Materials Project or the Crystallography Open Database and relaxing it with the learned potential PET-OMat"}, "values": {"filled_shells": {"Au 5d": {"electrons_per_atom": 9.8, "centre_eV": -4.77, "lower_mark_eV": -6.7, "upper_mark_eV": -3.1}, "Zn 3d": {"electrons_per_atom": 10.0, "centre_eV": -7.88, "lower_mark_eV": -8.3, "upper_mark_eV": -6.7}}, "states_at_the_fermi_level_per_eV_per_atom": 0.25, "mean_states_per_eV_per_atom_in_ranges_from_the_fermi_level": {"−1.5 to 0 eV": 0.28, "−0.3 to 0 eV": 0.25, "0 to 0.3 eV": 0.25, "0 to 1.5 eV": 0.24}, "shares_at_the_fermi_level_percent": {"Au 5d": 18, "Zn 3d": 1, "the rest": 81}, "states_at_the_fermi_level_per_eV_per_atom_of_its_element": {"Au 5d": 0.066, "Zn 3d": 0.006}}, "ground_state": {"method": "r²SCAN", "program": "our DFT code", "energy_above_hull_meV_per_atom": 7, "magnetic_order": "none"}, "notes_on_the_results": {"notes": ["Within 1.5 eV of the Fermi level the density of states, per eV and atom and averaged over about 0.1 eV, is highest (0.30) at −1.30 eV. Within 1.5 eV of the Fermi level it is lowest (0.21) at the upper end of that range.", "The rest of the states lies in shells that aren't named, such as most elements' outer s, or in no orbital, as between the atoms. At the Fermi level it is so large that the named shells are a poor description. Most metals' empty p shells aren't projected on, so their neighbours' counts and shares take in part of that weight."]}, "run_times": {"this_property": ["Our DFT code, r²SCAN single point with density of states (3 atoms, 12×12×12 k-mesh, 23×23×23 k-mesh for the density of states): 22 s on 4 vCPUs (AMD EPYC)."]}}